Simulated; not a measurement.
{"formula": "K3TlBr4", "space_group": "I4/mmm", "property": "orbital make-up of the electronic states", "method": {"name": "r²SCAN+rVV10, with Löwdin's projections of the states", "program": "our DFT code", "known_error": "In our tests on 61 crystals, our DFT code and VASP agreed within 0.05 eV on a centre and 1 point on a share nine times in ten, but another choice of orbitals often changes a share by 10 to 60% of itself, and typically moves a centre by 0.1 eV, or by 0.3 for an early metal's d and 0.7 for a metal's p."}, "notes": ["Our DFT code projects the states on free atoms' orbitals, made orthogonal by Löwdin's method, and our own script averages over energy, so counts and shares are approximate.", "A shell's centre is the mean energy of the middle 80% of its filled states, over all its element's atoms, and its marks are the means around their 10% and 90% points. Its count includes its share of the bonds, so a formally empty shell has one too.", "Energies are from the valence-band top, and states are counted down to −17 eV. A shell may have gaps between its marks, so its centre is a mean and needn't be a level. Weight in a distant band can pull a mark far out, and the centre too.", "The shares of the highest filled and the lowest empty state are means over any states that are degenerate with them. Those within 0.3 eV can differ, since a flatter band nearby can outweigh that state.", "The rest of the states lies in shells that aren't named, such as most elements' outer s, or in no orbital, as between the atoms. Most metals' empty p shells aren't projected on, so their neighbours' counts and shares take in part of that weight.", "These states are calculated without spin–orbit coupling, which would split Br 4p and Tl 6p.", "The remaining notes are on the crystal's structure and ground state.", "Without spin–orbit coupling, the gap in r²SCAN+rVV10 of a halide of Tl or Pb is typically about 10% too narrow.", "With spin–orbit coupling a gap in r²SCAN+rVV10 is usually too narrow, so it needn't be nearer the real one than the gap without."], "structure": {"cell": {"a": 6.555, "c": 13.122}, "sites": [["K", "2a", 0, 0, 0], ["K", "4d", 0, 0.5, 0.25], ["Tl", "2b", 0, 0, 0.5], ["Br", "4c", 0, 0.5, 0], ["Br", "4e", 0, 0, 0.2472]], "relaxed_in": "r²SCAN+rVV10", "starting_structure": "a calculated one from the Alexandria database"}, "values": {"filled_shells": {"K 3p": {"electrons_per_atom": 6.0, "centre_eV": -12.78, "lower_mark_eV": -12.9, "upper_mark_eV": -12.7}, "Tl 6s": {"electrons_per_atom": 1.9, "centre_eV": -3.78, "lower_mark_eV": -5.0, "upper_mark_eV": -0.5}, "Tl 6p": {"electrons_per_atom": 0.9, "centre_eV": null, "lower_mark_eV": null, "upper_mark_eV": -1.6}, "Br 4p": {"electrons_per_atom": 5.7, "centre_eV": -1.88, "lower_mark_eV": -2.5, "upper_mark_eV": -1.4}}, "shares_within_0.3_eV_of_the_valence_band_top_percent": {"Br 4p": 63, "Tl 6s": 33, "Tl 6p": 2, "the rest": 1}, "shares_within_0.3_eV_of_the_conduction_band_bottom_percent": {"Tl 6p": 84, "Br 4p": 3, "the rest": 12}, "shares_of_the_highest_filled_state_percent": {"Br 4p": 64, "Tl 6s": 35, "the rest": 1}, "shares_of_the_lowest_empty_state_percent": {"Tl 6p": 89, "the rest": 11}}, "ground_state": {"method": "r²SCAN+rVV10", "program": "our DFT code", "energy_above_hull_meV_per_atom": 7, "magnetic_order": "none"}, "notes_on_the_results": {"notes": ["Part of Tl 6p lies far down, among the s bands, which pull its lower mark down to −14.2 eV, and can pull its centre too, which comes out at −3.98 eV, so neither is given as a value.", "The highest energy at which K 3p holds most of the states is −12.55 eV, and the next band begins 2.30 eV above that."]}, "run_times": {"this_property": ["Our DFT code, r²SCAN+rVV10 single point with density of states (8 atoms, 5×5×5 k-mesh, 10×10×10 k-mesh for the density of states): 17 s on 16 vCPUs (Intel Xeon)."]}}